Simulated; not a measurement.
{"formula": "Nb6Ni16Ge7", "space_group": "Fm-3m", "property": "electric field gradients and quadrupole couplings", "method": {"name": "r²SCAN", "program": "our DFT code", "known_error": "In our tests on 74 crystals, 83 quadrupole couplings of various elements lay typically 10% from the measured ones, and within 25% four times in five, though small ones can be far off."}, "notes": ["The gradients are for atoms at rest. Vzz is the tensor's principal value of largest size. A coupling is the size of eQVzz/h, for the isotope's tabulated quadrupole moment Q (Stone, IAEA, INDC(NDS)-0833, 2021). A site's number counts its element's sites in the structure's order."], "caution": "Some of these results are doubtful; see the notes after them.", "structure": {"cell": {"a": 11.356}, "sites": [["Nb", "24e", 0.2967, 0, 0], ["Ni", "32f", 0.1172, 0.1172, 0.1172], ["Ni", "32f", 0.3324, 0.3324, 0.3324], ["Ge", "4a", 0, 0, 0], ["Ge", "24d", 0, 0.25, 0.25]], "relaxed_in": "r²SCAN", "starting_structure": "a calculated one from the Materials Project"}, "values": {"sites": {"Nb": {"Vzz_1e21_V_per_m2": 3.85, "asymmetry": 0.0, "Vzz_axis": "along ⟨100⟩", "isotope": "93Nb", "quadrupole_coupling_size_MHz": 29.8, "highest_NQR_line_MHz": 4.97}, "Ni1": {"Vzz_1e21_V_per_m2": -2.95, "asymmetry": 0.0, "isotope": "61Ni", "quadrupole_coupling_size_MHz": 11.5, "highest_NQR_line_MHz": 5.77}, "Ni2": {"Vzz_1e21_V_per_m2": 1.59, "asymmetry": 0.0, "isotope": "61Ni", "quadrupole_coupling_size_MHz": 6.21, "highest_NQR_line_MHz": 3.11}, "Ge1": {"Vzz_1e21_V_per_m2": 0.0}, "Ge2": {"Vzz_1e21_V_per_m2": -5.63, "asymmetry": 0.99, "isotope": "73Ge", "quadrupole_coupling_size_MHz": 26.7, "highest_NQR_line_MHz": 4.07}}}, "ground_state": {"method": "r²SCAN", "program": "our DFT code", "energy_above_hull_meV_per_atom": 3, "magnetic_order": "none"}, "notes_on_the_results": {"notes": ["Among the atoms of Nb, Vzz lies along 3 different directions.", "By Löwdin's projections, Nb's d orbitals hold 4.29 electrons, and dxy + dx²−y² − (dxz + dyz)/2 − dz² is +0.03, with z along the axis of Vzz. These counts move charge from anions to cations, so they compare only between sites with like neighbours, and to about 0.03 electron. A positive imbalance makes Vzz more positive, but uneven p orbitals, which aren't counted, often outweigh it.", "The gradient at Ni1 and Ni2 is less sure than the known error says. In our repeats of gradients over 0.3 × 10²¹ V/m² that passed our other checks, our DFT code's and VASP's sizes differed by over a quarter at 17 of 48 sites of Ni and 12 of 44 of Ir, against 4% of all others.", "At Ni1, Ni2 and Ge2, a coarser mesh of k-points may change the gradient by up to a quarter, or by 0.04 × 10²¹ V/m² where it is small.", "Where the asymmetry is near 1, Vzz's sign and axis say little."]}, "run_times": {"this_property": ["Our DFT code, r²SCAN single point with electric field gradients (29 atoms, 7×7×7 k-mesh): 18 s on 16 vCPUs (AMD EPYC).", "Our DFT code, r²SCAN single point with electric field gradients (29 atoms, 5×5×5 k-mesh): 27 s on 4 vCPUs (AMD EPYC).", "Our DFT code, r²SCAN single point (29 atoms, 6×6×6 k-mesh): 53 s on 4 vCPUs (AMD EPYC).", "Together these used 10 vCPU-minutes."]}}